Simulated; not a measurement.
{"formula": "BaScIO6", "space_group": "P312", "property": "Bader charges", "method": {"name": "r²SCAN, with Bader's analysis of the density", "program": "our DFT code", "known_error": "In our tests on over 100 crystals, our DFT code's and VASP's mean charges of an element differed by 0.01 e in the median, and by about 0.3 e at most, in perchlorates, where our DFT code's match a calculation with all the electrons."}, "notes": ["A Bader charge is not an oxidation state: in a salt it's usually smaller, and in an alloy it also counts how the atoms share the space.", "Our own script averages the atoms' charges, and gives any maximum of the density on a bond between two like atoms of a non-metal or metalloid to those atoms.", "The values leave out spin–orbit coupling.", "The remaining notes are on the crystal's structure and ground state.", "The gap in r²SCAN is typically 20 to 30% too narrow, by our tests."], "structure": {"cell": {"a": 5.383, "c": 5.669}, "sites": [["Ba", "1a", 0, 0, 0], ["Sc", "1d", "1/3", "2/3", 0.5], ["I", "1f", "2/3", "1/3", 0.5], ["O", "6l", 0.3979, 0.031, 0.6908]], "relaxed_in": "r²SCAN", "starting_structure": "a calculated one, made by putting other elements into a structure from the Materials Project or the Crystallography Open Database and relaxing it with the learned potential PET-OMat"}, "values": {"mean_charges_e": {"Ba": 1.72, "Sc": 2.12, "I": 3.65, "O": -1.25}, "mean_basin_volumes_Å3": {"Ba": 26.1, "Sc": 8.6, "I": 8.5, "O": 16.4}}, "ground_state": {"method": "r²SCAN", "program": "our DFT code", "energy_above_hull_meV_per_atom": 0, "magnetic_order": "none"}, "run_times": {"this_property": ["Our DFT code, r²SCAN single point with Bader charges (9 atoms, 7×7×7 k-mesh): 13 s on 4 vCPUs (AMD EPYC)."]}}